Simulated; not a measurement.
{"formula": "RbNbTeO6", "space_group": "Imma", "property": "effective masses", "method": {"name": "r²SCAN without spin–orbit coupling or phonons, as the bare bands' conductivity masses, averaged over each edge's carriers at 300 K", "program": "The DFT code and BoltzTraP2 26.3.1", "known_error": "In our tests against HSE06 with spin–orbit coupling, r²SCAN's mean masses were 8% off for the electrons of 12 semiconductors and 13% off for the holes of nine, which were mostly too light."}, "notes": ["A carrier's mass is the harmonic mean over directions.", "The distance to the next band is the least at one k-point, among the states within 0.1 eV of the edge.", "Coordinates of k are in the reciprocal axes of the conventional cell.", "The remaining notes are on the crystal's structure and ground state.", "In a wide-gap oxide of Ti, V, Nb, Ta, Mo or W, the gap in r²SCAN is typically 0 to 15% below the measured edge of absorption, by our tests."], "values": {"electron_mass_mₑ": 0.99, "electron_masses_by_direction_mₑ": {"along c": 0.65, "along a": 0.98, "along b": 2.1}, "electron_density_of_states_mass_mₑ": 1.0, "effective_density_of_conduction_states_at_300_K_per_cm3": 2.7e+19, "conduction_bottom_at": "Γ", "distance_to_the_next_conduction_band_eV": 0.89, "hole_mass_mₑ": 2.5, "hole_masses_by_direction_mₑ": {"along b": 1.1, "along c": 5.4, "along a": 9.1}, "hole_density_of_states_mass_mₑ": 5.9, "effective_density_of_valence_states_at_300_K_per_cm3": 3.6e+20, "valence_top_at": "near k = (0, 0.6, 0)", "distance_to_the_next_valence_band_eV": 0.0}, "structure": {"cell": {"a": 7.218, "b": 7.333, "c": 10.311}, "sites": [["Rb", "4e", 0, 0.25, 0.6285], ["Nb", "4a", 0, 0, 0], ["Te", "4c", 0.25, 0.25, 0.25], ["O", "4e", 0, 0.25, 0.3207], ["O", "4e", 0, 0.25, 0.9362], ["O", "16j", 0.195, 0.0636, 0.1279]], "relaxed_in": "r²SCAN", "starting_structure": "a calculated one from the Materials Project"}, "ground_state": {"method": "r²SCAN", "program": "dft", "energy_above_hull_meV_per_atom": 0, "magnetic_order": "none"}, "run_times": {"this_property": ["r²SCAN single point with band energies, 5 runs (18 atoms, 45 k-points): from 7 s (bands at 38 k-points) to 27 s (bands at 320 k-points) on 16 vCPUs (AMD EPYC), summing to 87 s.", "r²SCAN single point with band energies, 2 runs (18 atoms, 45 k-points): 14 s (bands at 6 k-points) and 14 s (bands at 1 k-point) on 4 vCPUs (Intel Xeon).", "BoltzTraP2, band interpolation and Boltzmann transport (18 atoms, 6 bands, 511 irreducible k-points): 17 s on 4 vCPUs (Intel Xeon).", "Together these used 26 vCPU-minutes."]}}